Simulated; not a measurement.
{"formula": "K3NpF6", "space_group": "P2_1/c", "property": "magnetic ground state among collinear orders", "method": {"name": "r²SCAN+U (U = 1 eV on Np)", "program": "dft", "known_error": "Our tests don't give its error for the magnetic order of a compound of Np or Pu, and it can choose the wrong order, or give one to a crystal that really has none."}, "notes": ["The moments are spins alone, and a site's is that within a sphere whose radius is about 0.4 of its atom's shortest bond.", "The values with spin–orbit coupling rest on a further run, with no atom moved and the spins started along c. All the others leave it out. A small change in an actinide's spin doesn't show that the coupling matters little.", "The moments on neptunium are the spins alone, without the orbital moment, which opposes the spin and is usually as large or larger. The real moments on neptunium, and their order, may be quite different, or they may vanish.", "With spin–orbit coupling a gap in r²SCAN+U is usually too narrow, so it needn't be nearer the real one than the gap without."], "caution": "Some of these results are doubtful; see the notes after them.", "values": {"magnetic_order": "ferromagnetic", "kind_of_order_is_decided_in_this_method": false, "net_moment_μB_per_formula_unit": 4.0, "magnetisation_T": 0.24, "site_moments_μB": {"Np": 3.43}, "with_spin_orbit": {"sizes_of_spin_moments_μB": {"Np": 3.31}, "net_spin_moment_μB_per_formula_unit": 3.89}, "without_it_on_the_same_k_points": {"sizes_of_spin_moments_μB": {"Np": 3.43}, "net_spin_moment_μB_per_formula_unit": 4.0}}, "structure": {"cell": {"a": 6.422, "b": 6.664, "c": 10.912, "beta": 122.73}, "sites": [["K", "2a", 0, 0, 0], ["K", "4e", 0.2107, 0.0576, 0.7387], ["Np", "2d", 0.5, 0, 0.5], ["F", "4e", 0.1539, 0.1835, 0.4411], ["F", "4e", 0.2293, 0.7291, 0.4115], ["F", "4e", 0.4013, 0.074, 0.2665]], "relaxed_in": "r²SCAN+U (U = 1 eV on Np)", "starting_structure": "a calculated one from the Alexandria database"}, "ground_state": {"method": "r²SCAN+U", "program": "dft", "energy_above_hull_meV_per_atom": 55}, "notes_on_the_results": {"notes": ["The lowest orders that were compared lie within 1 meV per magnetic atom of each other, so in this method the crystal would order only below about 10 K, if at all, unless other pairs of spins couple more strongly.", "The magnetic order is undecided, since the lowest states are too close to rank with confidence. One of them has opposed spins and no net moment, and the values are for another.", "This is the lowest state found from eight collinear starts. The gap depends on the order: in r²SCAN+U and on the same k-points, another state, with opposed spins and no net moment, has a gap that is 0.06 eV wider.", "The electrons with a U may settle in several states, and this is the lowest that a search found in this cell."]}}